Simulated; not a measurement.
{"molecule": "MoO2Cl2(OH2)", "what": "The cross section and rate for the ionisation of aquadichlorodioxomolybdenum by electrons, with its polarisability, in the gas", "formula": "H2Cl2MoO3", "ligands": {"OH2": "aqua"}, "about": "Each species is calculated as one molecule in vacuum, in its lowest form found. Molecules are chosen to fill series, and some have never been made.", "series": ["The ions of MoO2Cl2L (L neutral), in the gas"], "method": {"structure": "The lowest form found of the neutral, a singlet, from starts that the learned potential OrbMol-v2 proposed. It was relaxed in ωB97X-D3(BJ), in PySCF.", "cross_section": "The binary-encounter-Bethe (BEB) model of Kim and Rudd (Phys. Rev. A 50, 3954), a formula with no fitted constant, on the binding and kinetic energies of Hartree–Fock orbitals from PySCF 2.15.1. Those are in def2-TZVP. The level with the largest share (70%) of the orbital that ωB97X-D3(BJ)'s ion lacks is moved to ωB97M-V's vertical ionisation energy, as is any that lies above that, and the others keep Hartree–Fock's energies, which are often too deep. The rates depend strongly on those levels, so they're rougher than the peak. It's the total over all the ions that a collision gives, but leaves out excitation followed by autoionisation. Orbitals of like energies are listed together. Atoms beyond Ne have that basis uncontracted, and SBKJC core potentials, after Huo and Kim (Chem. Phys. Lett. 319, 576). Ionisation from those cores is left out.", "on_G₀W₀'s_levels": "The same sum, on ωB97X-D3(BJ)'s orbitals in that basis, with their binding energies from PySCF's G₀W₀ (density-fitted, by analytic continuation), and with no level moved. Each estimates a band of the photoelectron spectrum, without spin–orbit coupling, though beyond about 20 eV a real band often breaks up into satellites. Levels that DFT puts deeper than 40 eV only keep DFT's energies, and are marked so. A level's make-up is Löwdin's, in the free atoms' orbitals.", "dipole_and_polarisability": "ωB97M-V without its VV10 term, in PySCF, with all electrons in x2c-TZVPPall and diffuse functions. The polarisability is the electronic part alone, from the dipole in small static fields."}, "checks_against_measurements": ["On 1 measured peak cross section of a transition metal's compound, BEB on Hartree–Fock's levels is off by 0.30 Å² (2.0%), but that is too few to judge. BEB on G₀W₀'s levels is off by 9.7%.", "The rates, and the cross sections away from the peak, aren't checked.", "On 23 measured first photoelectron bands of transition metals' compounds (mostly closed shells), G₀W₀ is off by a mean of 0.25 eV (2.6%) and at most 0.7 eV, which passes the limit of 5% that was set beforehand. Their deeper levels aren't checked.", "On 16 measured polarisabilities (of hydrides, halides, three metallocenes and OsO4), ωB97M-V is off by a mean of 0.31 Å³ (3.6%), which passes the limit of 6% that was set beforehand, as do its trends. It had no case like this one, so this counts as unchecked."], "doubts": ["Some of these results are doubtful; see the notes after them."], "vertical_ionisation_energy_eV": {"ωB97M-V": 11.5, "PBE0-D3(BJ)": 11.24, "r²SCAN-D4": 10.93, "B2GP-PLYP-D3(BJ)": 12.07, "CCSD(T)": 11.68}, "Hartree–Fock_orbitals_[binding_eV,kinetic_eV,electrons]": [[12.7, 32.4, 2], [12.9, 28.4, 2], [13.2, 30.2, 4], [13.9, 33.5, 2], [13.9, 58.2, 2, "moved to the ionisation energy"], [14.5, 46.7, 2], [15.9, 45.5, 4], [16.4, 46.0, 2], [16.7, 58.2, 2], [17.1, 64.2, 2], [17.8, 54.3, 2], [19.1, 55.1, 2], [22.0, 48.8, 2], [29.8, 15.8, 4], [34.7, 83.4, 4], [39.1, 71.6, 2], [55.9, 50.6, 4], [56.7, 49.7, 2], [87.5, 33.1, 2], [561.5, 794.6, 6]], "BEB_cross_section_Å²": {"12 eV": 0.0316, "15 eV": 0.904, "20 eV": 3.68, "30 eV": 8.18, "50 eV": 12.4, "70 eV": 13.7, "100 eV": 13.8, "200 eV": 11.5, "500 eV": 7.04, "1000 eV": 4.34}, "its_peak": {"eV": 86, "Å²": 13.9}, "BEB_rate_coefficient_for_Maxwellian_electrons_m³_per_s": {"kT = 2 eV": {"value": 1.2e-16, "with_the_methods'_highest_and_lowest_ionisation_energies": [1.1e-16, 1.4e-16]}, "kT = 3 eV": {"value": 1.5e-15, "with_the_methods'_highest_and_lowest_ionisation_energies": [1.4e-15, 1.5e-15]}, "kT = 5 eV": {"value": 1.3e-14, "with_the_methods'_highest_and_lowest_ionisation_energies": [1.2e-14, 1.3e-14]}, "kT = 10 eV": {"value": 7.9e-14, "with_the_methods'_highest_and_lowest_ionisation_energies": [7.8e-14, 8e-14]}}, "on_G₀W₀'s_levels": {"G₀W₀_levels_[binding_eV,kinetic_eV,electrons,make-up]": [[11.8, 33.1, 2, "82% Cl 3p"], [11.8, 47.1, 2, "50% O 2p, 49% Cl 3p"], [12.0, 29.5, 2, "87% Cl 3p"], [12.1, 36.4, 2, "71% Cl 3p, 27% O 2p"], [12.3, 44.2, 2, "51% Cl 3p, 46% O 2p"], [12.8, 34.5, 2, "71% Cl 3p, 25% O 2p"], [12.9, 55.7, 2, "65% O 2p, 29% Cl 3p"], [14.5, 47.4, 6, "47% O 2p, 26% Cl 3p"], [14.7, 47.6, 2, "44% O 2p, 38% Mo 4d"], [14.8, 63.8, 2, "64% O 2p"], [15.4, 53.5, 2, "57% O 2p, 36% Mo 4d"], [17.0, 55.8, 2, "74% O 2p"], [20.6, 49.6, 2, "69% O 2p, 27% H 1s"], [25.1, 16.0, 4, "90% Cl 3s"], [28.7, 84.9, 4, "81% O 2s"], [34.1, 72.0, 2, "71% O 2s, 25% H 1s"], [49.4, 50.1, 6, "95% Mo 4p", "DFT's"], [76.4, 33.2, 2, "96% Mo 4s", "DFT's"], [524.7, 793.8, 6, "100% O 1s", "DFT's"]], "BEB_cross_section_Å²": {"12 eV": 0.0361, "15 eV": 1.55, "20 eV": 5.12, "30 eV": 10.2, "50 eV": 14.7, "70 eV": 16.0, "100 eV": 16.0, "200 eV": 13.2, "500 eV": 7.97, "1000 eV": 4.89}, "its_peak": {"eV": 82, "Å²": 16.2}, "BEB_rate_coefficient_for_Maxwellian_electrons_m³_per_s": {"kT = 2 eV": 2.1e-16, "kT = 3 eV": 2.2e-15, "kT = 5 eV": 1.7e-14, "kT = 10 eV": 1e-13}, "agreement": "Its first level, at 11.78 eV, is 2% above ωB97M-V's vertical ionisation energy. Its peak is 17% above that on Hartree–Fock's levels, and its rate at kT = 3 eV is 51% above theirs."}, "in_ωB97M-V": {"dipole_moment_D": 4.18, "mean_polarisability_Å³": 12.0}, "atoms_in_ωB97X-D3(BJ)_Å": "Mo 0.000 0.000 0.000; O 1.618 0.189 0.285; O -0.070 -0.875 -1.405; Cl -0.920 -1.543 1.428; Cl -0.943 1.954 -0.747; O -0.386 1.261 2.036; H -0.826 0.772 2.740; H -0.839 2.103 1.917", "notes_on_the_results": {"doubts": ["In the reference determinant of B2GP-PLYP-D3(BJ), MoO2Cl2(OH2)⁺ at the neutral's structure is a mixture of spins (⟨S²⟩ is 0.98, against 0.75 for a pure doublet), which makes B2GP-PLYP-D3(BJ) less sure."]}, "run_times": ["ωB97X-D3(BJ) relaxations of a neutral species, with its vibrations, and its single points in four functionals and with spin–orbit coupling, and its ions at that structure, its Hartree–Fock orbitals and its dipole in small fields, in PySCF (8 atoms): 806 s on 8 vCPUs (AMD EPYC).", "ωB97X-D3(BJ) single points of a neutral and its cation, with the neutral's Hartree–Fock orbitals and G0W0 levels, in PySCF (8 atoms): 177 s on 4 vCPUs (Intel Xeon)."]}